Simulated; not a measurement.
{"formula": "K3Ag2Zr4F23", "space_group": "P2_1/c", "property": "refractive index and optical absorption", "method": {"name": "r²SCAN by independent particles, moved to HSE06's gap, without excitons, local fields, phonons or spin–orbit coupling", "program": "dft", "known_error": "We have no test on magnets, and in our tests on 54 other crystals with direct gaps over 1.2 eV, it missed the refractive index measured below the gap by 3% on average."}, "notes": ["The onsets share the error of HSE06's gap. We have no test on such magnets, and in our tests on 44 magnetic insulators of 3d metals HSE06 missed the measured gap by 0.7 eV on average.", "The remaining notes are on the crystal's structure and ground state.", "r²SCAN can choose the wrong magnetic order, or give one to a crystal that really has none."], "caution": "Some of these results are doubtful; see the notes after them.", "structure": {"cell": {"a": 7.891, "b": 11.073, "c": 10.257, "beta": 96.68}, "sites": [["K", "2a", 0, 0, 0], ["K", "4e", 0.2783, 0.0253, 0.3689], ["Ag", "4e", 0.1884, 0.1567, 0.6916], ["Zr", "4e", 0.1618, 0.6955, 0.1629], ["Zr", "4e", 0.4705, 0.6848, 0.4552], ["F", "2b", 0.5, 0, 0], ["F", "4e", 0.0108, 0.2158, 0.496], ["F", "4e", 0.0224, 0.1436, 0.2296], ["F", "4e", 0.023, 0.6398, 0.7098], ["F", "4e", 0.1266, 0.5214, 0.0956], ["F", "4e", 0.2609, 0.6461, 0.5611], ["F", "4e", 0.3057, 0.5823, 0.3094], ["F", "4e", 0.3157, 0.7068, 0.8145], ["F", "4e", 0.3546, 0.1386, 0.1601], ["F", "4e", 0.355, 0.1919, 0.8845], ["F", "4e", 0.3906, 0.151, 0.5826], ["F", "4e", 0.3827, 0.6585, 0.0668]], "relaxed_in": "r²SCAN", "starting_structure": "a measured one from the Crystallography Open Database"}, "values": {"refractive_index_at_long_wavelengths": 1.57, "electronic_permittivity": 2.46, "refractive_index_at_589_nm": 1.59, "refractive_index_at_589_nm_by_polarisation": {"along b": 1.56, "at 38° from c": 1.57, "at 31° from a": 1.64}, "birefringence_at_long_wavelengths": 0.08, "birefringence_at_589_nm": 0.09, "abbe_number": 34, "onset_of_direct_absorption_at_1_per_μm_eV": 3.2, "onset_above_band_gap_eV": 0.05, "onset_of_direct_absorption_at_10_per_μm_eV": 4.71, "direct_absorption_at_589_nm_per_μm": 0, "efficiency_of_an_ideal_solar_cell_0.5_μm_thick_by_direct_absorption_percent": 1.2}, "ground_state": {"method": "r²SCAN", "program": "dft", "energy_above_hull_meV_per_atom": 2, "magnetic_order": "ferromagnetic", "kind_of_order_is_decided_in_this_method": false}, "notes_on_the_results": {"notes": ["Every transition is moved up by 1.84 eV, which makes the least direct gap 3.16 eV, as in HSE06. That is also its band gap, to within 0.02 eV.", "The transition across r²SCAN's least direct gap, at Γ, is forbidden or nearly so: its Kane energy 2|p|²/m is under 0.01 eV. No transition at that point up to 3.0 eV higher has a mean Kane energy of 1 eV.", "Some polarisation reaches 1 per μm at 3.19 eV, but from 3.40 to 3.80 eV none does, and only at 3.87 eV do they all. The first polarisation lies along b and the last at 28° from c, 90° apart. In between, the strongest absorption falls back to 0.00 per μm, at 3.56 eV.", "Up to 10 eV, the mean ε₂, smoothed by 0.1 eV, has peaks of 0.70 at 4.9 eV and 0.87 at 5.9 eV.", "Sunlight (AM1.5G) offers 1.2 mA/cm² above the band gap of 3.15 eV, of which a film 500 nm thick on a mirror, with no reflection at its front, absorbs 0.5. With only the radiative loss of a perfect absorber with that gap, a film's efficiency would be 1.2%. That is as uncertain as the absorption near the edge.", "The shift exceeds the gap that it corrects, so the strength of the absorption near the edge is uncertain. Where that absorption is strong, the index is uncertain too, even at long wavelengths. In a magnet one shift for all transitions is crude, and those within an ion's own shell, which colour many such crystals, are missing.", "A weaker band lies below the main absorption, and the onset at 1 per μm may be either's.", "The remaining notes are on the crystal's structure and ground state.", "The magnetic order is undecided, since the lowest states are too close to rank with confidence.", "The gap depends on the order: in r²SCAN and on the same k-points, another state, with opposed spins and no net moment, has a gap that is 0.07 eV wider.", "Without a U, the gap in r²SCAN of a compound with moments on an open d shell can be several times too narrow."]}, "run_times": {"this_property": ["HSE06 single point with band energies (64 atoms, 6 k-points, bands at 6 k-points, spin-polarised): 1.8 min on 32 vCPUs (AMD EPYC).", "r²SCAN single point with independent-particle optics (64 atoms, 54 k-points, 506 bands, k·p interpolation between the k-points, spin-polarised): 4.6 min on 16 vCPUs (AMD EPYC).", "r²SCAN single point with independent-particle optics (64 atoms, 54 k-points, 1 k-point for the optics, 121 empty bands, spin-polarised): 3.9 min on 16 vCPUs (AMD EPYC).", "Together these used 3.2 vCPU-hours."]}}